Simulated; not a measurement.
{"property": "formation energy and charge levels of a defect in a 2D semiconductor or insulator", "host": "monolayer PdSe₂ (pentagonal)", "formula": "PdSe2", "defect": "an adatom of Cu", "symbol": "Cu_ad", "series": ["Adatoms on monolayer PdSe₂, with what is put in changing", "Monolayers with Cu as an adatom, with the host changing"], "method": "Plane-wave PAW DFT in our DFT code, on a free-standing monolayer that repeats only in its plane, with no symmetry and no vibrations. r²SCAN+rVV10 made 109 rough relaxations in a cell of 48 sites at one k-point, from different sites, remade bonds, random moves and net spins, and from the lowest neutral shapes among 120 relaxations in a learned potential. The search had no starts from the learned potential PET-MAD. In 3,051 other cases its starts gave a neutral form over 0.1 eV (4% of a typical gap) below the other first starts' in 1.0%, and such a form of another defect in 2.4%. That test covered only neutral states. r²SCAN+rVV10 relaxed the lowest few at each charge in the main cell of 72 sites at Γ, and HSE06, which has no dispersion here, relaxed the lowest few of those, and each charge's shape at the next. r²SCAN+rVV10 also tried HSE06's lowest. rev-vdW-DF2 relaxed only r²SCAN+rVV10's lowest, or failing that HSE06's. Each of these three functionals has its own lattice, which is held. Forces were brought under 0.025 eV/Å. The charges from −2 to +2 were tried. The screened hybrid is a single point on HSE06's structure. It is r²SCAN with a share of exact exchange that follows the sheet's calculated screening, from 7% at short range to 100% at long range. Spin–orbit coupling is only in the values that name it, which are single points with any moment along the normal. Each listed charge's lowest state in the main cell was tested by our DFT code's search for lower electronic states. A charged cell is corrected to a lone defect by our own form of the dielectric-slab correction (after Komsa and others, Phys. Rev. X 4, 031044), with r²SCAN+rVV10's static polarisabilities and the far atoms' potentials. The large cell has 180 sites.", "lab_check_and_known_error": "This kind missed its lab check for levels, sites and ionisation energies, and passed it for the type of doping. The levels were measured by tunnelling in Mo and W dichalcogenides on substrates, while these sheets are free, and are themselves uncertain by 0.1 to 0.35 eV. With spin–orbit shifts added, HSE06's one-electron levels missed 21 measured depths by 0.30 eV on average (14% of the gap, against a mark of 10%), mostly by being shallower, and ordered 87% of clearly different pairs rightly. Its charge transition levels missed 12 by 0.29 eV (15%), the screened hybrid's by 0.27 (14%), and both ordered only 55% rightly. HSE06 had the measured type of doping in 24 of 26 cases, and the site, shape or spin in 10 of 14, some of them measured on thicker crystals, and two hosts' ionisation energies missed by 3% on average. Before doubtful measurements were set aside those were 25 of 29, 10 of 15 and, for three hosts, 6%. No formation energy was checked against a measurement. In r²SCAN+rVV10, and mostly in Mo and W dichalcogenides, a cell about twice as large moved formation energies and levels by 0.02 eV on average (under 1% of the mean energy or gap), though a shallow carrier's can move by 0.2. In that functional VASP repeated 49 formation energies to 0.02 eV on average (0.7% of their mean size), and 99 levels to under 0.01 eV (0.3% of the gap). In 59 cases from across this kind, a search with three times the starts found an HSE06 state that was over 0.1 eV lower (4% of a typical gap) at 10 of 195 charges, by up to 0.85 eV, though at none in a Mo or W dichalcogenide.", "definitions": "A defect counts as named while its guests stay near their sites and no other atom leaves its own by most of a bond. Other defects of the same atoms, such as swaps, weren't searched in full. Charge transition levels are thermodynamic, between the lowest shapes and spins found at each charge, and include the weakly screened energy of charging a sheet in vacuum. Of the band gaps, only the screened hybrid's and G₀W₀'s have that energy too, so a level just beyond another method's edge (a negative depth) can be inside a free sheet's gap. The screened hybrid's depths can be a few tenths of an eV too large, as its gap is mostly wider than G₀W₀'s and lacks spin–orbit coupling. A substrate or a dielectric would narrow the gap, and make donors and acceptors shallower. A carrier spreads over the cell if its mean weight on the outer half of the atoms is over 60% of that on all. A charge that is only such a carrier isn't counted, and a method that doesn't hold a charge has no value for its levels. A defect that is positive at mid-gap acts as a donor, and one that is negative as an acceptor, while a neutral one may still be a deep trap. There two charges are given where a level lies within 0.1 eV, and a neutral defect's spread carrier counts as given up. The screening length is 2π times the in-plane polarisability. One-electron levels are Kohn–Sham eigenvalues above that method's valence band, aligned by the far atoms with no charge correction. They're among the ten bands on either side of the last filled one, less those that spread over the cell. Without spin or spin–orbit coupling each holds two electrons. HSE06's solid reservoirs have r²SCAN+rVV10's cells, which are scaled to its own minimum unless they hold layers, chains or molecules. In a limit that is rich in one of the host's elements, the monolayer sets the other's, and no further compound is considered. A method in which the monolayer is unstable against its elements has no such limits. Heights count from the bent sheet, and nearest atoms are in Å from the defect's middle, with z along the normal. Moments are Hirshfeld's. A small v is a vacancy.", "notes": ["HSE06 suits metals poorly, so its formation energies that rest on metallic Pd are less sure, though the levels don't rest on that. In HSE06, r²SCAN+rVV10 and rev-vdW-DF2 that metal has a cohesion of about 3.0, 4.4 and 4.0 eV an atom.", "Cu_ad(-1) is counted, in r²SCAN+rVV10 and the runs that start from it, with another shape. There: One Cu lies 0.06 Å from the sheet's middle plane, bridging two atoms, with 3 Se at 2.23 (×2) and 2.58 Å and 3 Pd at 2.73 (×2) and 2.99 Å. Of the host's atoms, these have drawn apart: Se–Se from 2.39 to 4.38 Å. The sheet bends by 0.7 Å across the cell.", "Cu_ad(-1) bends or strains the whole cell, so its energy depends on the cell's size.", "At the charge +2, r²SCAN+rVV10 didn't hold a further hole at the defect.", "At the charge -2, r²SCAN+rVV10 didn't hold a further electron at the defect."], "host_values": {"lattice_constants_Å": {"HSE06": [5.681, 5.846], "r²SCAN+rVV10": [5.642, 5.846], "rev-vdW-DF2": [5.678, 5.882]}, "bonds_in_HSE06_Å": {"Se–Se": [2.37], "Pd–Se": [2.43, 2.44]}, "band_gap_eV": {"HSE06": 2.21, "screened hybrid": 2.8, "r²SCAN+rVV10": 1.61, "rev-vdW-DF2": 1.39, "r²SCAN+rVV10 with spin–orbit coupling": 1.6, "G₀W₀ from r²SCAN, on HSE06's structure": 2.54}, "valence_band_from_the_vacuum_eV": {"HSE06": -5.97, "screened hybrid": -6.3, "r²SCAN+rVV10": -5.61, "rev-vdW-DF2": -5.6, "r²SCAN+rVV10 with spin–orbit coupling": -5.61}, "static_screening_length_in_r²SCAN+rVV10_Å": 28.5, "formation_energy_eV_per_formula_unit": {"HSE06": -1.3, "r²SCAN+rVV10": -0.51, "rev-vdW-DF2": -0.38}}, "states": [{"charge": 1, "method": "HSE06", "net_spin_μB": 0, "structure": "One Cu lies 0.73 Å beyond the sheet's outer plane of atoms, in a hollow, with 3 Se at 2.50 and 2.52 (×2) Å and 2 Pd at 2.63 and 2.68 Å. The sheet bends by 0.3 Å across the cell.", "Bader_charges_e": ["Cu +0.49"], "charge_correction_eV": 0.7, "nearest_atoms": ["Cu 0.00 0.00 1.24", "Se -1.68 -1.73 0.57", "Se -0.58 -0.43 -1.17", "Se 2.18 1.07 0.52", "Pd 1.69 -1.15 -0.41", "Pd -1.16 1.84 -0.33", "Se 1.09 2.56 -0.98", "Se -3.35 1.19 0.57"], "next_states_found": [{"higher_by_eV": {"HSE06": 0.97}, "net_spin_μB": 0, "structure": "One Cu lies in the sheet's middle plane, bridging two atoms, with 2 Se at 2.23 Å and 4 Pd at 2.79 (×2) and 3.04 (×2) Å. Of the host's atoms, these have drawn apart: Se–Se from 2.37 to 4.45 Å. The sheet bends by 0.6 Å across the cell."}]}, {"charge": 0, "method": "HSE06", "net_spin_μB": 1, "structure": "One Cu lies in the sheet's middle plane, bridging two atoms, with 2 Se at 2.22 Å and 4 Pd at 2.83 (×2) and 3.00 (×2) Å. Of the host's atoms, these have drawn apart: Se–Se from 2.37 to 4.44 Å. The sheet bends by 0.6 Å across the cell.", "largest_moments_μB": ["Cu 0.29", "Se 0.20", "Se 0.20", "Se 0.07", "Se 0.07"], "Bader_charges_e": ["Cu +0.45"], "nearest_atoms": ["Cu 0.00 0.00 0.01", "Se 0.98 -0.98 1.74", "Se -0.99 0.97 -1.73", "Pd 2.80 -0.07 0.32", "Pd -2.81 0.06 -0.30", "Pd -0.13 2.96 -0.50", "Pd 0.13 -2.97 0.51", "Se 1.99 2.20 0.61", "Se -1.99 -2.21 -0.60"], "next_states_found": [{"higher_by_eV": {"HSE06": 0.05}, "net_spin_μB": 1, "structure": "One Se lies 0.93 Å outwards and 0.65 Å sideways from a site of Se, with 1 Cu at 2.21 Å and 2 Pd at 2.45 and 2.53 Å. From it, that site's other neighbours are 1 Se at 3.83 Å. One Cu lies 0.12 Å outwards and 1.38 Å sideways from a site of Se, with 3 Se at 2.21, 2.30 and 2.52 Å and 2 Pd at 2.50 and 2.69 Å. The sheet bends by 0.5 Å across the cell."}, {"higher_by_eV": {"HSE06": 0.72}, "net_spin_μB": 1, "structure": "One Cu lies 0.78 Å beyond the sheet's outer plane of atoms, in a hollow, with 3 Se at 2.45, 2.49 and 2.60 Å and 2 Pd at 2.64 and 2.71 Å. The sheet bends by 0.3 Å across the cell."}]}, {"charge": -1, "method": "HSE06", "net_spin_μB": 0, "structure": "One Cu lies in the sheet's middle plane, bridging two atoms, with 4 Se at 2.23 (×2), 2.96 and 2.99 Å and 4 Pd at 2.88 (×2), 2.99 and 3.02 Å. Of the host's atoms, these have drawn apart: Se–Se from 2.37 to 4.45 Å. The sheet bends by 0.7 Å across the cell.", "Bader_charges_e": ["Cu +0.33"], "charge_correction_eV": 0.7, "nearest_atoms": ["Cu 0.00 0.00 0.00", "Se 1.03 -0.90 1.76", "Se -1.01 0.93 -1.75", "Pd -2.86 0.09 -0.30", "Pd 2.87 -0.06 0.31", "Se -1.95 -2.16 -0.55", "Pd 0.15 -2.93 0.57", "Se 1.96 2.19 0.56", "Pd -0.14 2.96 -0.57"]}], "lowest_neutral_shapes_of_the_search": [{"method": "r²SCAN+rVV10, roughly, in the small cell", "above_the_lowest_eV": 0.0, "net_spin_μB": 1, "structure": "One Cu lies in the sheet's middle plane, bridging two atoms, with 3 Se at 2.21 (×2) and 2.99 Å and 4 Pd at 2.77 (×2), 3.00 and 3.05 Å. Of the host's atoms, these have drawn apart: Se–Se from 2.39 to 4.43 Å. The sheet bends by 0.5 Å across the cell."}, {"method": "r²SCAN+rVV10, roughly, in the small cell", "above_the_lowest_eV": 0.1, "net_spin_μB": 1, "structure": "One Se lies 0.95 Å outwards and 0.61 Å sideways from a site of Se, with 1 Cu at 2.20 Å and 2 Pd at 2.45 and 2.56 Å. From it, that site's other neighbours are 1 Se at 3.95 Å. One Cu lies 0.14 Å inwards and 1.25 Å sideways from a site of Se, with 3 Se at 2.20, 2.28 and 2.45 Å and 2 Pd at 2.48 and 2.61 Å. The sheet bends by 0.5 Å across the cell."}, {"method": "r²SCAN+rVV10, roughly, in the small cell", "above_the_lowest_eV": 0.93, "net_spin_μB": 1, "structure": "One Cu lies 0.64 Å beyond the sheet's outer plane of atoms, in a hollow, with 3 Se at 2.39, 2.47 and 2.53 Å and 2 Pd at 2.59 and 2.61 Å. The sheet bends by 0.3 Å across the cell."}, {"method": "r²SCAN+rVV10, roughly, in the small cell", "above_the_lowest_eV": 1.0, "net_spin_μB": 1, "structure": "One Cu lies 1.29 Å beyond the sheet's outer plane of atoms, bridging two atoms, with 2 Se at 2.30 and 2.33 Å and 2 Pd at 2.67 and 3.22 Å. The sheet bends by 0.2 Å across the cell."}], "run_times": ["r²SCAN+rVV10 single point in our DFT code (48 atoms): 26 s on 4 vCPUs (AMD EPYC).", "r²SCAN+rVV10 rough relaxations of the search, up to eight in turn, in our DFT code, 19 runs (49 atoms): 150 to 2,935 s each on 4 vCPUs (AMD EPYC 9755).", "relaxations with a learned potential, and not DFT (49 atoms): 5 s on one shared H100.", "r²SCAN+rVV10 single point in our DFT code, 5 runs (72 to 73 atoms): 30 to 257 s each on 16 vCPUs (AMD EPYC, AMD EPYC 9755, Intel Xeon 6975P-C).", "r²SCAN+rVV10 relaxation in our DFT code, 11 runs (73 atoms): 99 to 697 s each on 16 vCPUs (AMD EPYC 9755, Intel Xeon 6975P-C).", "HSE06 single point in our DFT code (72 atoms): 16 s on one H200.", "HSE06 relaxation in our DFT code, 7 runs (73 atoms): 13 to 20 s each on one H100.", "HSE06 search for a lower electronic state in our DFT code, 4 runs (73 atoms): 31 to 43 s each on one H100.", "r²SCAN+rVV10 search for a lower electronic state in our DFT code, 4 runs (73 atoms): 220 to 362 s each on 16 vCPUs (AMD EPYC 9755, Intel Xeon 6975P-C).", "screened hybrid single point in our DFT code (72 atoms): 26 s on one H200.", "screened hybrid single point with a search for a lower electronic state in our DFT code, 3 runs (73 atoms): 35 to 81 s each on one H100.", "rev-vdW-DF2 single point in our DFT code (72 atoms): 23 s on 16 vCPUs (AMD EPYC).", "rev-vdW-DF2 relaxation with a search for a lower electronic state in our DFT code, 3 runs (73 atoms): 88 to 306 s each on 16 vCPUs (AMD EPYC 9755).", "r²SCAN+rVV10 spin–orbit single point in our DFT code (72 atoms): 11 s on one H200.", "r²SCAN+rVV10 spin–orbit single point with a search for a lower electronic state in our DFT code, 3 runs (73 atoms): 17 to 34 s each on one H100.", "r²SCAN+rVV10 single point in our DFT code (180 atoms): 16 s on one H200.", "r²SCAN+rVV10 relaxation in our DFT code, 3 runs (181 atoms): 18 to 31 s each on one H100."]}